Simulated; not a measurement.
{"formula": "CaZrO3", "space_group": "Pnma", "property": "point defect", "of": {"defect": "Nb on Zr's site"}, "method": {"name": "HSE06 supercell at one k-point, with the atoms relaxed from where r²SCAN left them after a search in PBEsol, and corrected for its size, with r²SCAN's changes of energy in a larger supercell of 200 atoms", "program": "VASP 6.6.1, with our DFT code for the band gap and the permittivities, and pydefect 0.10.1 for the correction", "known_error": "Twenty donors' levels were 0.13 eV from measured ones on average, but the eight deeper than 0.1 eV were 0.3 off and the worst 1.2; those tests had no larger supercell and no relaxation in the hybrid."}, "notes": ["Charges from +1 to −3 were calculated, in a supercell of 80 atoms whose images lie 11.2 Å apart. There, at one mean-value k-point, away from Γ, VASP relaxed 25 defect structures with PBEsol, and then, with r²SCAN, the best at each charge that the defect held. A relaxation stops, often at its first step in the second functional, once it is predicted to gain under 4 meV more in the first or 8 meV in the second, and that gain is counted. One that runs out of steps may have up to 50 meV left. The size correction (after Kumagai and Oba) uses a static permittivity of 29 to 53 by axis.", "Each charge's spin was chosen in PBEsol, at a k-point that splits degenerate levels, so a higher one may be the true one. Only the nearest neighbours are listed, so longer bonds may be left out.", "The remaining notes are on the crystal's structure and ground state.", "The gap in r²SCAN is typically 20 to 30% too narrow, by our tests."], "caution": "Some of these results are doubtful; see the notes after them.", "structure": {"cell": {"a": 5.771, "b": 8.013, "c": 5.579}, "sites": [["Ca", "4c", 0.0516, 0.25, 0.4862], ["Zr", "4a", 0, 0, 0], ["O", "4c", 0.4583, 0.25, 0.6078], ["O", "8d", 0.2002, 0.5573, 0.6975]], "relaxed_in": "r²SCAN", "starting_structure": "a measured one from the Crystallography Open Database"}, "values": {"host_band_gap_eV": 5.66, "stable_charges": [1, 0, -1, -2], "transition_levels": [{"charges": "+1/0", "above_valence_band_eV": 4.32, "below_conduction_band_eV": 1.34}, {"charges": "0/-1", "above_valence_band_eV": 4.82, "below_conduction_band_eV": 0.84}, {"charges": "-1/-2", "above_valence_band_eV": 5.46, "below_conduction_band_eV": 0.2}], "capture_of_a_carrier": {"charge_before": 0, "captures": "hole", "zero_phonon_line_eV": 4.32, "relaxation_energy_eV": 1.04, "mean_phonon_energy_meV": 83, "huang_rhys_factor": 12.5, "classical_barrier_to_nonradiative_capture_eV": 2.59, "emission_peak_if_radiative_eV": 3.28, "emission_width_at_300_K_eV": 0.72}}, "ground_state": {"method": "r²SCAN", "program": "our DFT code", "energy_above_hull_meV_per_atom": 0, "magnetic_order": "none"}, "notes_on_the_results": {"notes": ["VASP then relaxed the perfect cell and five of the defect's structures in HSE06, on the same lattice. The perfect cell's atoms moved by up to 0.01 Å, which gained 0.03 eV, and the defect's structures were given the same moves beforehand. The valence-band top is the perfect cell's highest level, moved by r²SCAN's step from its k-point to the true top. The gap of 5.66 eV is HSE06's by our DFT code on r²SCAN's structure, plus the 0.02 eV by which relaxing widened it at the cell's k-point.", "With r²SCAN, VASP also relaxed the states that are stable or nearly so in a larger supercell, of 200 atoms whose images lie 14.9 Å apart, and corrected them likewise. That changed their energies by 0.00 eV at +1, 0.00 eV at 0, −0.01 eV at −1 and −0.07 eV at −2. HSE06 wasn't run in that cell, and its energies at those charges are given the same changes.", "As the Fermi level rises through the gap, the defect's charge goes from +1 to 0, then −1, then −2. (+1/0) lies 4.32 eV above the valence-band top and 1.34 eV below the conduction-band bottom. (0/−1) lies 4.82 eV above the valence-band top and 0.84 eV below the conduction-band bottom. (−1/−2) lies 5.46 eV above the valence-band top and 0.20 eV below the conduction-band bottom.", "Counting from the valence-band top, the study from r²SCAN's energies, in HSE06's gap of 5.64 eV on r²SCAN's structure, has (+1/0) at 4.46 eV; (0/−1) at 4.82 eV; (−1/−2) at 5.34 eV.", "At a charge of +1, it has 6 O at 2.01 Å, where Zr had 6 O at 2.10 Å. At a charge of 0, with one unpaired electron and 85% of the atoms' spin on one Nb, it has 6 O at 2.02 to 2.10 Å, where Zr had 6 O at 2.10 Å. At a charge of −1, with two unpaired electrons and 88% of the atoms' spin on one Nb, it has 6 O at 2.12 to 2.16 Å, where Zr had 6 O at 2.10 Å. At a charge of −2, with three unpaired electrons and 86% of the atoms' spin on one Nb, it has 6 O at 2.20 Å, where Zr had 6 O at 2.10 Å.", "The defect's own relaxation in HSE06 gained 0.01 eV at +1, 0.01 eV at 0, 0.01 eV at −1, 0.06 eV at −2 and 0.10 eV at −3.", "At a charge of 0 the defect can capture a hole from the valence-band top, which frees 4.32 eV. The atoms then move, by 1.2 amu^½ Å in mass-weighted distance, and give 1.04 eV to phonons, so the emission peaks at 3.28 eV. Of that relaxation, 0.41 eV is the correction for the cell's size, mostly for the ions' polarisation beyond it. The motion and its forces are only those within the cell. By the forces that set off that motion, the phonons' mean energy is 83 meV, and so the Huang–Rhys factor is 12. That makes the band 0.69 eV wide at half its height in the cold, and 0.72 eV at 300 K. The two states' parabolas cross 2.6 eV up, which is the classical barrier to capture without light. Any error in HSE06's gap passes into these energies. Stiff modes rule the phonons' mean energy, so the Huang–Rhys factor is a lower bound. In our one test, HSE06 put the emission of C in GaN 0.6 eV too low.", "Where Nb has a partly filled d or f shell, its levels are less sure, since its starting structures and spins are r²SCAN's, and a hybrid too can misplace such a shell. That near the conduction-band bottom, and at so high a charge, (−1/−2) may not lie in the gap at all, given the error of the correction for the cell's size.", "HSE06 often makes so wide a gap too narrow, by a few tenths of an eV or, in the widest, by over 2 eV, so levels may lie further from one edge or both than is given, and one just inside the true gap may be missed.", "The remaining notes are on the crystal's structure and ground state.", "Learned potentials relaxed some other structures of this formula and put them higher, and DFT didn't calculate them, so one may still be lower."]}, "run_times": {"this_property": ["Our DFT code, r²SCAN single point (20 atoms, 36 k-points): 9 s on 4 vCPUs (Intel Xeon 6975P-C).", "Our DFT code, HSE06 single point with band energies (20 atoms, 24 k-points, bands at 5 k-points): 79 s on 16 vCPUs (Intel Xeon).", "Our DFT code, r²SCAN single point with band energies (20 atoms, 90 k-points, bands at 4 k-points): 9 s on 4 vCPUs (AMD EPYC 9R45).", "Our DFT code, r²SCAN DFPT Γ-point phonons, permittivity and Born charges with their ground state (20 atoms, 36 k-points, further k-points of its own for the field's response): 32 s on 16 vCPUs (AMD EPYC).", "pydefect, finite-size charge corrections, 36 runs: 2 to 4 s each on 4 vCPUs, summing to 89 s.", "Its runs, timed or not, include those on the perfect crystal, and the semilocal search for the defect's structures."]}}